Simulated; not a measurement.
{"formula": "La3CoWO6S3", "space_group": "P6_3/m", "property": "elastic stiffness", "method": {"name": "r²SCAN, from the stresses under strains of about 1% with the atoms relaxed, at 0 K", "program": "dft", "known_error": "In our tests of r²SCAN on semiconductors and insulators without moments, the bulk modulus was typically 6% from the measured one (167 crystals), and the shear modulus 4%, mostly too high (57)."}, "notes": ["The constants are the independent ones, in Voigt's notation, with x along a and y in the plane of a and b.", "The first three moduli are a polycrystal's, as Hill's means of Reuss's and Voigt's bounds, and they give the sound speeds and the Debye temperature. The hydrostatic bulk modulus is a single crystal's, in the limit of zero pressure. The minimum conductivity is Cahill's estimate of what vibrations alone would carry in the same solid fully disordered, at high temperature, and isn't the crystal's.", "An elastically stable crystal can still have unstable vibrations.", "The values leave out spin–orbit coupling.", "The remaining notes are on the crystal's structure and ground state.", "The gap in r²SCAN is typically 20 to 30% too narrow, by our tests."], "structure": {"cell": {"a": 9.385, "c": 5.539}, "sites": [["La", "6h", 0.4055, 0.09, 0.25], ["Co", "2b", 0, 0, 0], ["W", "2c", "1/3", "2/3", 0.25], ["O", "12i", 0.1626, 0.5265, 0.0259], ["S", "6h", 0.0441, 0.8318, 0.25]], "relaxed_in": "r²SCAN", "starting_structure": "a calculated one from the Alexandria database"}, "values": {"bulk_modulus_GPa": 115, "shear_modulus_GPa": 58.2, "young_modulus_GPa": 149, "poisson_ratio": 0.28, "elastically_stable": true, "elastic_constants_GPa": {"C11": 201, "C12": 81.0, "C13": 65.0, "C33": 210, "C44": 49.9}, "density_g_per_cm3": 6.69, "hydrostatic_bulk_modulus_GPa": 115, "bulk_modulus_bounds_GPa": [115, 115], "shear_modulus_bounds_GPa": [57.5, 58.8], "universal_anisotropy_index": 0.11, "bulk_over_shear_modulus": 1.98, "young_moduli_along_x_y_z_GPa": [161, 161, 180], "linear_compressibilities_along_x_y_z_per_TPa": [2.85, 2.85, 2.99], "longitudinal_sound_speed_km_per_s": 5.36, "transverse_sound_speed_km_per_s": 2.95, "mean_sound_speed_km_per_s": 3.29, "debye_temperature_K": 396, "minimum_lattice_thermal_conductivity_W_per_m_K": 1.0}, "ground_state": {"method": "r²SCAN", "program": "dft", "energy_above_hull_meV_per_atom": 0, "magnetic_order": "none"}, "run_times": {"this_property": ["r²SCAN relaxation in a fixed cell for the elastic constants, 5 runs (28 atoms, 54 k-points): from 10 s (1 step) to 39 s (5 steps) on 16 vCPUs (AMD EPYC), summing to 2.2 min."]}}